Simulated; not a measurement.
{"formula": "Cu4InAl", "space_group": "F-43m", "property": "relaxed structure and formation energy", "method": {"name": "r²SCAN", "program": "dft", "known_error": "On alloys and other crystals with few anions or none in our tests, it missed measured formation enthalpies by 0.05 eV per atom and volumes by 1.5% on average. Its competing phases and elements may have used any of our builds. Put on one zero, their energies agreed within 0.13 meV per atom in nine of ten, but about one magnetic run in fifty ended in another state."}, "notes": ["A learned potential took the relaxation's first steps, and DFT finished it. No distortion of lower symmetry was looked for, except any that an order of spins or orbitals brings, so the crystal may be unstable against one.", "The hull is built from a list of measured and predicted phases of these elements, in the same method. Most of those were relaxed by a learned potential and then loosely by DFT, which in a few left the potential's cell as it was.", "In our tests the cohesive energies of 22 transition metals missed by 0.4 eV per atom on average, and a compound carries its elements' errors in proportion.", "The states at the Fermi level are averaged over about 0.1 eV.", "The formation energy is relative to fcc Cu, tetragonal In and fcc Al.", "Our list of phases has no other structure of this formula, so none was compared."], "structure": {"cell": {"a": 6.898}, "sites": [["Cu", "16e", 0.6245, 0.6245, 0.6245], ["In", "4a", 0, 0, 0], ["Al", "4c", 0.25, 0.25, 0.25]], "relaxed_in": "r²SCAN", "before_relaxation": {"source": "a calculated one from the Alexandria database", "space_group": "F-43m", "cell": {"a": 6.996}, "sites": [["Cu", "16e", 0.6246, 0.6246, 0.6246], ["In", "4a", 0, 0, 0], ["Al", "4c", 0.25, 0.25, 0.25]]}}, "values": {"formation_energy_eV_per_atom": -0.075, "energy_above_hull_meV_per_atom": 81, "cohesive_energy_eV_per_atom": 3.67, "band_gap_eV": 0.0, "states_at_fermi_level_per_eV_per_atom": 0.22, "unenhanced_sommerfeld_coefficient_mJ_per_K2_per_mol_of_atoms": 0.52, "density_g_per_cm3": 8.01, "volume_Å3_per_atom": 13.68, "magnetic_order": "none", "dimensions_of_bonding": 3, "is_polar": false, "nearest_neighbours_Å": {"Cu–Cu": 2.43, "Cu–Al": 2.86, "Cu–In": 2.86}, "neighbours": {"Cu": "6 Cu (3 at 2.43 and 3 at 2.45 Å), 3 Al at 2.86 Å and 3 In at 2.86 Å [icosahedron]", "In": "12 Cu at 2.86 Å and 4 Al at 2.99 Å", "Al": "12 Cu at 2.86 Å and 4 In at 2.99 Å"}, "lowest_mixture_of_other_formulas": [{"formula": "Cu10Al3", "space_group": "P6_3/m", "share_of_atoms": 0.722, "formation_energy_eV_per_atom": -0.188, "structure_is_by_analogy": true}, {"formula": "CuIn2", "space_group": "Fm-3m", "share_of_atoms": 0.167, "formation_energy_eV_per_atom": -0.078, "structure_is_by_analogy": true}, {"formula": "CuIn", "space_group": "P6/mmm", "share_of_atoms": 0.111, "formation_energy_eV_per_atom": -0.061, "structure_is_from": "Alexandria"}], "energy_above_that_mixture_meV_per_atom": 81}, "notes_on_the_results": {"notes": ["No lower state came from starting with parallel spins."]}, "run_times": {"relaxation_and_ground_state": ["The learned potential PET-MAD, first guess at the structure, which DFT may not use (6 atoms): 13 s on 4 vCPUs (AMD EPYC).", "r²SCAN single point, 5 runs (6 atoms): from 8 s (7×7×7 k-mesh, light settings) to 13 s (10×10×10 k-mesh) on 4 vCPUs (Intel Xeon), summing to 57 s.", "r²SCAN relaxation (6 atoms, 8×8×8 k-mesh, 5 steps): 15 s on 4 vCPUs (Intel Xeon).", "r²SCAN single point with band energies (6 atoms, 8×8×8 k-mesh, bands at 108 k-points): 25 s on 4 vCPUs (Intel Xeon).", "Together these used 7.3 vCPU-minutes."]}}